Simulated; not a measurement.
{"formula": "CdBeS2", "space_group": "Pna2_1", "property": "orbital make-up of the electronic states", "method": {"name": "r²SCAN, with Löwdin's projections of the states", "program": "our DFT code", "known_error": "In our tests on 61 crystals, our DFT code and VASP agreed within 0.05 eV on a centre and 1 point on a share nine times in ten, but another choice of orbitals often changes a share by 10 to 60% of itself, and typically moves a centre by 0.1 eV, or by 0.3 for an early metal's d and 0.7 for a metal's p."}, "notes": ["Our DFT code projects the states on free atoms' orbitals, made orthogonal by Löwdin's method, and our own script averages over energy, so counts and shares are approximate.", "A shell's centre is the mean energy of the middle 80% of its filled states, over all its element's atoms, and its marks are the means around their 10% and 90% points. Its count includes its share of the bonds, so a formally empty shell has one too.", "In our tests against measurement (in arXiv:1505.05245 and arXiv:2007.11150), r²SCAN put the d states of Zn and Cd 1.6 to 3.2 eV too high.", "Energies are from the valence-band top, and states are counted down to −17 eV. A shell may have gaps between its marks, so its centre is a mean and needn't be a level. Weight in a distant band can pull a mark far out, and the centre too.", "The shares of the highest filled and the lowest empty state are means over any states that are degenerate with them. Those within 0.3 eV can differ, since a flatter band nearby can outweigh that state.", "The remaining notes are on the crystal's structure and ground state.", "The gap in r²SCAN is typically 20 to 30% too narrow, by our tests."], "caution": "Some of these results are doubtful; see the notes after them.", "values": {"filled_shells": {"Cd 4d": {"electrons_per_atom": 10.0, "centre_eV": -7.56, "lower_mark_eV": -7.8, "upper_mark_eV": -7.1}, "S 3p": {"electrons_per_atom": 4.8, "centre_eV": -2.26, "lower_mark_eV": -4.8, "upper_mark_eV": -0.6}}, "shares_within_0.3_eV_of_the_valence_band_top_percent": {"S 3p": 93, "Cd 4d": 4, "the rest": 4}, "shares_within_0.3_eV_of_the_conduction_band_bottom_percent": {"S 3p": 17, "the rest": 83}, "shares_of_the_highest_filled_state_percent": {"S 3p": 94, "Cd 4d": 4, "the rest": 2}, "shares_of_the_lowest_empty_state_percent": {"S 3p": 13, "the rest": 87}}, "structure": {"cell": {"a": 6.443, "b": 7.657, "c": 6.196}, "sites": [["Cd", "4a", 0.0892, 0.1223, 0], ["Be", "4a", 0.0707, 0.6257, 0.0008], ["S", "4a", 0.0502, 0.596, 0.6592], ["S", "4a", 0.1111, 0.1543, 0.5927]], "relaxed_in": "r²SCAN", "starting_structure": "a calculated one from the Alexandria database"}, "ground_state": {"method": "r²SCAN", "program": "our DFT code", "energy_above_hull_meV_per_atom": 31, "magnetic_order": "none"}, "notes_on_the_results": {"notes": ["The rest of the states lies in shells that aren't named, such as most elements' outer s, or in no orbital, as between the atoms. At the conduction-band bottom it is so large that the named shells are a poor description. Most metals' empty p shells aren't projected on, so their neighbours' counts and shares take in part of that weight."]}, "run_times": {"this_property": ["Our DFT code, r²SCAN single point with density of states (16 atoms, 4×4×4 k-mesh, 648-point k-mesh for the density of states): 37 s on 16 vCPUs (AMD EPYC)."]}}